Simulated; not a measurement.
{"formula": "Ca3DySb3", "space_group": "Cc", "property": "refractive index and optical absorption", "method": {"name": "r²SCAN+rVV10 by independent particles, moved to HSE06's gap, without excitons, local fields, phonons or spin–orbit coupling", "program": "our DFT code", "known_error": "We have no test with 4f electrons held in the core, and in our tests on 54 other crystals with direct gaps over 1.2 eV, it missed the refractive index measured below the gap by 3% on average."}, "notes": ["If p, d or f levels of Sb form a band edge, spin–orbit coupling mixes them, which can brighten a weak or forbidden transition, though not one that parity forbids. The 4f electrons of Dy are held in the core, so every transition from or to them is missing, and the real crystal can absorb light below these onsets.", "The onsets share the error of HSE06's gap. In our tests on six semiconductors with 4f electrons in the core, HSE06's gap was narrower than the measured one, mostly an edge of absorption, by 0.35 eV on average and by up to 0.6.", "The remaining notes are on the crystal's structure and ground state.", "Dy is calculated as trivalent, with its 4f electrons held in the core, so their moment and levels are left out. Its PAW file is pslibrary's, regenerated with an added f projector that was set by agreement with VASP.", "Without spin–orbit coupling, a narrow gap in r²SCAN+rVV10 of a compound of Sb, Te, Hg or Tl can be too wide as well as too narrow.", "With spin–orbit coupling a gap in r²SCAN+rVV10 is usually too narrow, so it needn't be nearer the real one than the gap without.", "The ground state's values with spin–orbit coupling are our DFT code's without it, plus the changes that VASP finds in r²SCAN, since our DFT code can't add it with our PAW files that hold 4f electrons in the core."], "caution": "Some of these results are doubtful; see the notes after them.", "values": {"refractive_index_at_long_wavelengths": 3.47, "electronic_permittivity": 12.1, "refractive_index_at_589_nm": 3.88, "refractive_index_at_589_nm_by_polarisation": {"nearly perpendicular to the ab plane": 3.81, "along b": 3.89, "at 10° from a": 3.95}, "birefringence_at_long_wavelengths": 0.076, "birefringence_at_589_nm": 0.137, "abbe_number": null, "onset_of_direct_absorption_at_1_per_μm_eV": 1.27, "onset_above_band_gap_eV": 0.32, "onset_of_direct_absorption_at_10_per_μm_eV": 1.64, "direct_absorption_at_589_nm_per_μm": 34, "efficiency_of_an_ideal_solar_cell_0.5_μm_thick_by_direct_absorption_percent": 22.1}, "structure": {"cell": {"a": 9.366, "b": 13.152, "c": 8.132, "beta": 125.08}, "sites": [["Ca", "4a", 0, 0.0006, 0], ["Ca", "4a", 0.1003, 0.2482, 0.2124], ["Ca", "4a", 0.3142, 0.1791, 0.8474], ["Dy", "4a", 0.0683, 0.4266, 0.8527], ["Sb", "4a", 0.2414, 0.3806, 0.6034], ["Sb", "4a", 0.318, 0.0603, 0.4827], ["Sb", "4a", 0.4272, 0.3102, 0.2231]], "relaxed_in": "r²SCAN+rVV10", "starting_structure": "a guess, made by putting other elements into another crystal's structure, and relaxing or resizing it with learned potentials"}, "ground_state": {"method": "r²SCAN+rVV10", "program": "our DFT code", "energy_above_hull_meV_per_atom": 0, "magnetic_order_without_4f_moments": "none"}, "notes_on_the_results": {"notes": ["Every transition is moved up by 0.28 eV, which makes the least direct gap 1.24 eV, as in HSE06. The band gap in HSE06 is 0.95 eV, and without phonons nothing is absorbed between the two.", "The transition across r²SCAN+rVV10's least direct gap, at Γ, is weak: its Kane energy 2|p|²/m is 0.78 eV, as a mean over polarisations. Several states lie at each end, and the Kane energy is summed over those at one end. The first transition at that point whose mean Kane energy is 1 eV or more lies 0.06 eV higher.", "The polarisations' onsets lie close together: their spread, from where one reaches 1 per μm to where all do, is 0.02 eV.", "Up to 8 eV, the mean ε₂, smoothed by 0.1 eV, has a peak of 14 at 2.5 eV.", "Light of 589 nm lies above the direct gap, so the index there is the real part of a complex one, which we haven't tested and which can change fast with the wavelength. The mean index doesn't rise from 656 nm to 486, where it is 4.52 and 3.61, so it has no Abbe number.", "Sunlight (AM1.5G) offers 51.0 mA/cm² above the band gap of 0.95 eV, of which a film 500 nm thick on a mirror, with no reflection at its front, absorbs 36.8 by direct transitions. With only the radiative loss of a perfect absorber with that gap, a film's efficiency would be 22.1%.", "Spin–orbit coupling, which is left out, narrows the least direct gap by an estimated 0.20 eV, and may move the onsets by as much.", "The remaining notes are on the crystal's structure and ground state.", "The ground state's band edges weren't searched for again with spin–orbit coupling, so its gap with that may be too wide."]}, "run_times": {"this_property": ["Our DFT code, HSE06 single point with band energies (14 atoms, 32 k-points, bands at 2 k-points): 98 s on 32 vCPUs (Intel Xeon).", "Our DFT code, r²SCAN+rVV10 single point with independent-particle optics (14 atoms, 90 k-points, 199 bands, k·p interpolation between the k-points): 2.0 min on 16 vCPUs (Intel Xeon).", "Our DFT code, r²SCAN+rVV10 single point with independent-particle optics (14 atoms, 90 k-points, 1 k-point for the optics, 63 empty bands): 65 s on 16 vCPUs (Intel Xeon).", "Together these used 1.7 vCPU-hours."]}}